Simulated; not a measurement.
{"property": "migration barrier of a dopant or an impurity", "host": "Au", "host_structure": "fcc", "guest": "Si", "defect": "Si on a site of Au, paired with a vacancy of Au", "definition": "The highest point of the lowest path that was found on which the guest can travel without end in at least one direction, counted from the defect's lowest form (a form is a relaxed local minimum). As for diffusion in equilibrium, the path needn't pass through that form, though a guest that starts there has to get out of it first. Only paths on which the vacancy stays within 4.2 Å of the guest's site count, so the path has any way that the vacancy needs round the guest as well as their exchange. It leaves out the energy to form the vacancy.", "method": "Plane-wave PAW DFT in our DFT code, on the host's r²SCAN lattice, with the supercell fixed and all atoms free. Forms were relaxed from many starts and joined by climbing-image elastic bands, in r²SCAN at 420 eV, in 108 sites with 2×2×2 k-points. In all it took 9 relaxations and 10 bands in r²SCAN. r²SCAN's barrier is from single points on the deciding structures, at 520 eV with 4×4×4 k-points. It has no spin polarisation. There is no zero-point, thermal, spin–orbit or added dispersion term.", "known_errors": "r²SCAN missed 10 measured activation energies of solutes in Cu and Al by 0.23 eV on average (at worst 0.56 too low). No other host was checked. The search can miss a lower form or path. A second one, with other random starts and twice the effort, moved 3 of 97 barriers by over 0.1 eV. VASP, on the same structures, came within 0.02 eV of 18 r²SCAN barriers of closed-shell defects in hosts with a gap, on average, and 0.11 at worst.", "migration_barrier_eV": {"r2SCAN": 0.08}, "r2SCAN_barrier_is_for_travel": "in all three dimensions", "highest_hop_in_which_the_guest_moves": {"top_over_the_lowest_form_eV": {"r2SCAN": 0.05}, "top_over_its_own_lower_end_in_r2SCAN_as_relaxed_eV": 0.1}, "diffusion_by_thermal_vacancies": {"about": "The activation energy is the formation energy, less the binding (positive if they attract), plus the migration barrier, all in r²SCAN.", "r2SCAN_vacancy_formation_eV": 0.46, "r2SCAN_binding_of_the_lowest_pair_eV": 0.31, "r2SCAN_activation_energy_eV": 0.24}, "directions": {"about": "These are r²SCAN's as relaxed, and those by extent count from form A. Directions and planes are in the conventional cell, and stand for their equivalents, which together may span more dimensions than one path does. All but the lowest had a lighter search, and so are upper bounds.", "r2SCAN_barriers_by_extent_of_travel_eV": {"in all three dimensions": 0.1}}, "path": {"about": "Structures and energies here are r²SCAN's as relaxed, before the final single points, and energies count from form A. A letter stands for all of a form's copies by symmetry, and a hop may be taken either way. Up to five of the lowest forms are listed, with those on the path. Other atoms than those named may lie well off their sites.", "forms": {"A": {"r2SCAN_energy_eV": 0.0, "is": "Si 0.6 Å from a site of Au, with a site of Au empty 2.9 Å from its own. Nearest to the guest are 5 Au at 2.48 to 2.53 Å and 2 Au at 2.97 to 3.00 Å."}, "B": {"r2SCAN_energy_eV": 0.11, "is": "Si 0.6 Å from a site of Au, with a site of Au empty 4.1 Å from its own. Nearest to the guest are 8 Au at 2.60 to 2.75 Å."}}, "hops": [{"hop": 1, "between": ["A", "A"], "largest_moves": "Si by 1.8 Å", "r2SCAN_energies_along_it_eV": [0.0, 0.03, 0.07, 0.08, 0.09, 0.1, 0.08, 0.07, 0.04, 0.0]}, {"hop": 2, "between": ["A", "A"], "largest_moves": "Au by 2.6 Å, Au by 1.1 Å, Au by 1.1 Å and Si by 0.6 Å", "r2SCAN_energies_along_it_eV": [0.0, 0.03, 0.07, 0.05, 0.07, 0.06, 0.07, 0.06, 0.07, 0.03, 0.0], "is_the_highest": true}], "a_sequence_of_hops_that_repeats": [1, 2], "at_the_highest_saddle": "Nearest to the guest are 9 Au at 2.52 to 3.09 Å."}, "r2SCAN_as_relaxed_by_sites_in_the_supercell_eV": {"108": 0.1}, "structures": {"about": "The cells are the host's r²SCAN ones. The atoms are those within 4.5 Å of the guest, in Å from it, as r²SCAN relaxed them. The saddle needn't lie beside the lowest form.", "space_group": "Fm-3m (225)", "conventional_cell_ang": [[4.125, 0.0, 0.0], [0.0, 4.125, 0.0], [0.0, 0.0, 4.125]], "supercell_ang": [[0.0, 0.0, 12.374], [12.374, 0.0, 0.0], [0.0, 12.374, 0.0]], "lowest_form": ["Si 0.00 0.00 0.00", "Au -1.75 -1.76 0.00", "Au -0.36 1.62 1.91", "Au -0.36 1.62 -1.91", "Au 1.63 -0.38 -1.90", "Au 1.63 -0.38 1.90", "Au -2.49 1.62 0.00", "Au 1.64 -2.51 0.00", "Au -2.52 -0.35 2.21", "Au -2.52 -0.35 -2.21", "Au -0.33 -2.54 -2.21", "Au -0.33 -2.54 2.21", "Au -0.38 3.75 0.00", "Au 3.77 -0.40 0.00", "Au -0.38 -0.40 -4.14", "Au -0.38 -0.40 4.14", "Au -4.48 -0.45 0.00"], "highest_saddle": ["Si 0.00 0.00 0.00", "Au -0.06 1.84 -1.73", "Au 1.86 0.11 1.77", "Au -0.17 2.05 1.65", "Au -2.01 -1.72 -0.23", "Au 1.79 -1.96 -0.21", "Au -0.19 -2.00 1.93", "Au -2.27 0.12 1.88", "Au 1.92 0.02 -2.25", "Au -0.18 -2.00 -2.35", "Au -2.40 2.17 -0.19", "Au -2.31 0.13 -2.33", "Au 3.93 0.09 -0.21", "Au -0.21 0.09 3.95", "Au -0.21 -4.07 -0.21", "Au -0.23 4.22 -0.19", "Au -0.21 0.10 -4.31", "Au -4.36 0.08 -0.21"]}, "warnings_in_any_run_including_those_set_aside": {"cutoff_below_recommended": "The cutoff of 420 eV is below the recommended 500 eV."}, "run_times": ["a stretch of the search, which is many r²SCAN relaxations and elastic bands, in our DFT code, 3 runs (107 atoms): 1,268 to 7,049 s each on 32 vCPUs (AMD EPYC).", "r²SCAN single point, at the higher cutoff and on the finer mesh, in our DFT code, 4 runs (107 atoms): 425 to 466 s each on 16 vCPUs (AMD EPYC).", "r²SCAN relaxation and single point of a cell without the pair, in our DFT code, 3 runs (107 to 108 atoms): 552 to 667 s each on 16 vCPUs (AMD EPYC)."]}